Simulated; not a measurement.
{"series": "Wurtzites with 9 Mg on cation sites and 3 anion vacancies, in a cell of 48 formula units, stress-free", "what_changes": "the host", "about": "These values are gathered from the members' own records, and the series may have further members that aren't given here. A pair of members is compared in the methods that have both. The methods disagree on it if two put it in opposite orders, each by more than any stated margin, and it's otherwise too close to tell if one is within that margin. Signs are counted likewise. A percentage is null where the mean size is within the margin. Agreement between methods doesn't show that they're right.", "quantities": [{"quantity": "the rock salt phase's energy over the wurtzite phase's, in meV per formula unit", "methods_and_checks": ["DFT, from structures that the learned potential PET-MAD proposed. Each semilocal functional has its own relaxations, and any other method is a single point on those of r²SCAN+rVV10. Rock salt's cations are always quasi-random. The nearest checks against measurements follow, for r²SCAN+rVV10. The dopant's share past which rock salt is lower than wurtzite, against where it first appears in films: 33% off on 4 values (mark 25%). This missed our marks. It's 49% against 35 to 40% in AlScN, 37% against 58% in ZnMgO, and 19% against 30% in AlCrN."], "members": [{"member": "AlN", "r²SCAN+rVV10": 134.6, "r²SCAN": 173.0, "PBEsol": 73.5, "LDA": 55.5, "HSE06": 140.3}, {"member": "GaN", "r²SCAN+rVV10": 440.1, "r²SCAN": 488.6, "PBEsol": 422.4, "LDA": 424.8, "HSE06": 500.9}, {"member": "Al0.75Sc0.25N", "note": "The wurtzite phase isn't kept in PBEsol and LDA.", "r²SCAN+rVV10": -22.4, "r²SCAN": 15.8, "HSE06": -9.5}, {"member": "Al0.67Sc0.33N", "note": "The wurtzite phase isn't kept in PBEsol and LDA.", "r²SCAN+rVV10": -64.9, "r²SCAN": -24.6, "HSE06": -41.9}], "agreement": {"margin": 2.0, "all methods": {"on_each_member's_sign": {"agree": 3, "disagree": 1}, "on_each_pair's_order": {"agree": 6, "disagree": 0}}, "r²SCAN against r²SCAN+rVV10": {"on_each_member's_sign": {"agree": 3, "disagree": 1}, "on_each_pair's_order": {"agree": 6, "disagree": 0}, "mean_difference": 41.4, "mean_absolute_difference_as_percent_of_the_mean_size": 25.0, "mean_absolute_difference_in_changes_between_members_as_percent_of_their_mean_size": 2.0}, "HSE06 against r²SCAN+rVV10": {"on_each_member's_sign": {"agree": 4, "disagree": 0}, "on_each_pair's_order": {"agree": 6, "disagree": 0}, "mean_difference": 25.6, "mean_absolute_difference_as_percent_of_the_mean_size": 15.5, "mean_absolute_difference_in_changes_between_members_as_percent_of_their_mean_size": 10.5}, "PBEsol against r²SCAN+rVV10": {"on_each_member's_sign": {"agree": 2, "disagree": 0}, "on_each_pair's_order": {"agree": 1, "disagree": 0}, "mean_difference": -39.4, "mean_absolute_difference_as_percent_of_the_mean_size": 13.7, "mean_absolute_difference_in_changes_between_members_as_percent_of_their_mean_size": 14.2}, "LDA against r²SCAN+rVV10": {"on_each_member's_sign": {"agree": 2, "disagree": 0}, "on_each_pair's_order": {"agree": 1, "disagree": 0}, "mean_difference": -47.2, "mean_absolute_difference_as_percent_of_the_mean_size": 16.4, "mean_absolute_difference_in_changes_between_members_as_percent_of_their_mean_size": 20.9}}}, {"quantity": "the wurtzite phase's gap, in eV", "methods_and_checks": ["DFT, from structures that the learned potential PET-MAD proposed. Each semilocal functional has its own relaxations, and any other method is a single point on those of r²SCAN+rVV10. The gap counts a defect's level. The nearest checks against measurements follow. The HSE06 gap, against AlScN, AlBN, AlYN and ZnMgO films: 12% off on 13 values (mark 10%); the changes are 39% off; 7 of 8 go the right way. This missed our marks."], "members": [{"member": "AlN", "r²SCAN+rVV10": 1.32, "r²SCAN": 1.4, "PBEsol": 0.97, "LDA": 1.02, "HSE06": 1.99}, {"member": "GaN", "r²SCAN+rVV10": 0.85, "r²SCAN": 0.94, "PBEsol": 0.61, "LDA": 0.65, "HSE06": 1.54}, {"member": "Al0.75Sc0.25N", "note": "The wurtzite phase isn't kept in PBEsol and LDA.", "r²SCAN+rVV10": 1.39, "r²SCAN": 1.55, "HSE06": 1.98}, {"member": "Al0.67Sc0.33N", "note": "The wurtzite phase isn't kept in PBEsol and LDA.", "r²SCAN+rVV10": 1.56, "r²SCAN": 1.76, "HSE06": 2.21}], "agreement": {"margin": 0.03, "all methods": {"on_each_member's_sign": {"agree": 4, "disagree": 0}, "on_each_pair's_order": {"agree": 5, "disagree": 0, "too_close_to_tell": 1}}, "r²SCAN against r²SCAN+rVV10": {"on_each_member's_sign": {"agree": 4, "disagree": 0}, "on_each_pair's_order": {"agree": 6, "disagree": 0}, "mean_difference": 0.132, "mean_absolute_difference_as_percent_of_the_mean_size": 10.4, "mean_absolute_difference_in_changes_between_members_as_percent_of_their_mean_size": 19.5}, "HSE06 against r²SCAN+rVV10": {"on_each_member's_sign": {"agree": 4, "disagree": 0}, "on_each_pair's_order": {"agree": 5, "disagree": 0, "too_close_to_tell": 1}, "mean_difference": 0.65, "mean_absolute_difference_as_percent_of_the_mean_size": 50.8, "mean_absolute_difference_in_changes_between_members_as_percent_of_their_mean_size": 14.5}, "PBEsol against r²SCAN+rVV10": {"on_each_member's_sign": {"agree": 2, "disagree": 0}, "on_each_pair's_order": {"agree": 1, "disagree": 0}, "mean_difference": -0.295, "mean_absolute_difference_as_percent_of_the_mean_size": 27.2, "mean_absolute_difference_in_changes_between_members_as_percent_of_their_mean_size": 23.4}, "LDA against r²SCAN+rVV10": {"on_each_member's_sign": {"agree": 2, "disagree": 0}, "on_each_pair's_order": {"agree": 1, "disagree": 0}, "mean_difference": -0.25, "mean_absolute_difference_as_percent_of_the_mean_size": 23.0, "mean_absolute_difference_in_changes_between_members_as_percent_of_their_mean_size": 21.3}}}, {"quantity": "the barrier to uniform reversal by the layered hexagonal structure, in meV per formula unit", "methods_and_checks": ["DFT, from structures that the learned potential PET-MAD proposed. Each semilocal functional has its own relaxations, and any other method is a single point on those of r²SCAN+rVV10. A barrier is its top over the starting state, so it leaves out the larger climb from any lower structure on the way. Barriers have no measured values. The nearest checks against measurements follow, for r²SCAN+rVV10. The steepest slope of a uniform reversal's energy against its polarisation, in stress-free cells, against alloy films' coercive fields: 4.0 times as large on 9 values (mark 50%). This missed our marks. In clamped AlScN it's 6 times. Films switch by nuclei and moving walls. That slope's relative changes, against those of coercive fields: the changes are 39% off; 12 of 14 go the right way. This met our marks."], "members": [{"member": "AlN", "r²SCAN+rVV10": 97.7, "r²SCAN": 106.1, "PBEsol": 81.9, "LDA": 78.4, "HSE06": 101.1}, {"member": "GaN", "note": "Its own record lists a doubt. The search for electronic states lowered the top of the route by the layered hexagonal structure by 0.05 eV a cell in r²SCAN+rVV10, 0.05 eV a cell in r²SCAN and 0.21 eV a cell in HSE06. The lower energy is used, but the atoms weren't relaxed again in that state. In r²SCAN+rVV10 the top of the route by the layered hexagonal structure has almost no gap, for which the run's four k-points are few.", "r²SCAN+rVV10": 317.6, "r²SCAN": 329.2, "PBEsol": 302.1, "LDA": 311.3, "HSE06": 341.0}, {"member": "Al0.75Sc0.25N", "note": "No value, as the reversed state had 1 of its 24 columns turn back."}, {"member": "Al0.67Sc0.33N", "note": "No value, as the reversed state flattened into the non-polar layered structure."}], "agreement": {"margin": 2.0, "all methods": {"on_each_member's_sign": {"agree": 2, "disagree": 0}, "on_each_pair's_order": {"agree": 1, "disagree": 0}}, "r²SCAN against r²SCAN+rVV10": {"on_each_member's_sign": {"agree": 2, "disagree": 0}, "on_each_pair's_order": {"agree": 1, "disagree": 0}, "mean_difference": 10.0, "mean_absolute_difference_as_percent_of_the_mean_size": 4.8, "mean_absolute_difference_in_changes_between_members_as_percent_of_their_mean_size": 1.5}, "PBEsol against r²SCAN+rVV10": {"on_each_member's_sign": {"agree": 2, "disagree": 0}, "on_each_pair's_order": {"agree": 1, "disagree": 0}, "mean_difference": -15.6, "mean_absolute_difference_as_percent_of_the_mean_size": 7.5, "mean_absolute_difference_in_changes_between_members_as_percent_of_their_mean_size": 0.1}, "LDA against r²SCAN+rVV10": {"on_each_member's_sign": {"agree": 2, "disagree": 0}, "on_each_pair's_order": {"agree": 1, "disagree": 0}, "mean_difference": -12.8, "mean_absolute_difference_as_percent_of_the_mean_size": 6.2, "mean_absolute_difference_in_changes_between_members_as_percent_of_their_mean_size": 5.9}, "HSE06 against r²SCAN+rVV10": {"on_each_member's_sign": {"agree": 2, "disagree": 0}, "on_each_pair's_order": {"agree": 1, "disagree": 0}, "mean_difference": 13.4, "mean_absolute_difference_as_percent_of_the_mean_size": 6.5, "mean_absolute_difference_in_changes_between_members_as_percent_of_their_mean_size": 9.1}}}, {"quantity": "the barrier on the lowest free path found, in meV per formula unit", "methods_and_checks": ["DFT, from structures that the learned potential PET-MAD proposed. Each semilocal functional has its own relaxations, and any other method is a single point on those of r²SCAN+rVV10. A barrier is its top over the starting state, so it leaves out the larger climb from any lower structure on the way. On a free path the rows of atoms needn't reverse in step, so its barrier depends on the cell's size. The main method is r²SCAN+rVV10. The other methods have only the saddle that is highest in the main one. Barriers have no measured values. The nearest checks against measurements follow, for r²SCAN+rVV10. The steepest slope of a uniform reversal's energy against its polarisation, in stress-free cells, against alloy films' coercive fields: 4.0 times as large on 9 values (mark 50%). This missed our marks. In clamped AlScN it's 6 times. Films switch by nuclei and moving walls. That slope's relative changes, against those of coercive fields: the changes are 39% off; 12 of 14 go the right way. This met our marks."], "members": [{"member": "AlN", "r²SCAN+rVV10": 70.1, "r²SCAN": 67.5, "PBEsol": 68.4, "LDA": 70.9, "HSE06": 67.8}, {"member": "GaN", "r²SCAN+rVV10": 84.2, "r²SCAN": 78.1, "PBEsol": 78.9, "LDA": 85.6, "HSE06": 73.6}, {"member": "Al0.75Sc0.25N", "note": "No value, for a reason that its own record gives."}, {"member": "Al0.67Sc0.33N", "note": "No value, for a reason that its own record gives."}], "agreement": {"margin": 2.0, "all methods": {"on_each_member's_sign": {"agree": 2, "disagree": 0}, "on_each_pair's_order": {"agree": 1, "disagree": 0}}, "r²SCAN against r²SCAN+rVV10": {"on_each_member's_sign": {"agree": 2, "disagree": 0}, "on_each_pair's_order": {"agree": 1, "disagree": 0}, "mean_difference": -4.35, "mean_absolute_difference_as_percent_of_the_mean_size": 5.6, "mean_absolute_difference_in_changes_between_members_as_percent_of_their_mean_size": 24.8}, "PBEsol against r²SCAN+rVV10": {"on_each_member's_sign": {"agree": 2, "disagree": 0}, "on_each_pair's_order": {"agree": 1, "disagree": 0}, "mean_difference": -3.5, "mean_absolute_difference_as_percent_of_the_mean_size": 4.5, "mean_absolute_difference_in_changes_between_members_as_percent_of_their_mean_size": 25.5}, "LDA against r²SCAN+rVV10": {"on_each_member's_sign": {"agree": 2, "disagree": 0}, "on_each_pair's_order": {"agree": 1, "disagree": 0}, "mean_difference": 1.1, "mean_absolute_difference_as_percent_of_the_mean_size": 1.4, "mean_absolute_difference_in_changes_between_members_as_percent_of_their_mean_size": 4.3}, "HSE06 against r²SCAN+rVV10": {"on_each_member's_sign": {"agree": 2, "disagree": 0}, "on_each_pair's_order": {"agree": 1, "disagree": 0}, "mean_difference": -6.45, "mean_absolute_difference_as_percent_of_the_mean_size": 8.4, "mean_absolute_difference_in_changes_between_members_as_percent_of_their_mean_size": 58.9}}}]}